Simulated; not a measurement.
{"formula": "Gd5Pb3", "space_group": "P6_3/mcm", "property": "Raman spectrum", "method": {"name": "harmonic modes at Γ, from force constants by displacements in r²SCAN", "program": "The DFT code, with our own scripts for the modes and their symmetries", "known_error": "In our tests on 8 metals, half of 23 measured Raman lines were met within 2.1%, but three were 13 to 15% off."}, "notes": ["The lines' areas aren't calculated.", "Scattering by magnons is left out.", "The k-points can move a metal's low modes far: in our tests a denser mesh raised one by half in one metal, and made a large imaginary one real in another.", "The vibrations are calculated without spin–orbit coupling, which can shift them with such heavy atoms.", "The remaining notes are on the crystal's structure and ground state.", "r²SCAN can choose the wrong magnetic order in a metal."], "caution": "Some of these results are doubtful; see the notes after them.", "values": {"lines_allowed_by_symmetry": 10, "strongest_line_cm-1": null, "strongest_line_percent_of_area": null, "strongest_line_efficiency_1e-9_per_cm_per_sr": null, "total_efficiency_1e-9_per_cm_per_sr": null, "lines": [{"frequency_cm-1": 49, "symmetry": "E1g", "kinetic_energy_and_motion": "Pb 58%, Gd 42%"}, {"frequency_cm-1": 55, "symmetry": "E2g", "kinetic_energy_and_motion": "Pb 58%, Gd 42%"}, {"frequency_cm-1": 61, "symmetry": "E2g", "kinetic_energy_and_motion": "Gd 89%"}, {"frequency_cm-1": 61, "symmetry": "E1g", "kinetic_energy_and_motion": "Gd 97%"}, {"frequency_cm-1": 68, "symmetry": "A1g", "kinetic_energy_and_motion": "Gd 51%, Pb 49%"}, {"frequency_cm-1": 88, "symmetry": "E2g", "kinetic_energy_and_motion": "Pb 54%, Gd 46%"}, {"frequency_cm-1": 102, "symmetry": "E1g", "kinetic_energy_and_motion": "Gd 60%, Pb 40%"}, {"frequency_cm-1": 106, "symmetry": "A1g", "kinetic_energy_and_motion": "Pb 51%, Gd 49%"}, {"frequency_cm-1": 107, "symmetry": "E2g", "kinetic_energy_and_motion": "Gd 52%, Pb 48%"}, {"frequency_cm-1": 133, "symmetry": "E2g", "kinetic_energy_and_motion": "Gd 71%, Pb 29%"}], "optical_modes_by_where_symmetry_allows_them": {"Raman": "2A1g + 3E1g + 5E2g", "infrared": "2A2u + 4E1u", "neither Raman nor infrared": "3A2g + B1g + 3B1u + 2B2g + 2B2u + 3E2u"}}, "structure": {"cell": {"a": 9.24, "c": 6.613}, "sites": [["Gd", "4d", "1/3", "2/3", 0], ["Gd", "6g", 0.259, 0, 0.25], ["Pb", "6g", 0.6166, 0, 0.25]], "relaxed_in": "r²SCAN", "starting_structure": "a calculated one from the Materials Project"}, "ground_state": {"method": "r²SCAN", "program": "dft", "energy_above_hull_meV_per_atom": 0, "magnetic_order": "ferromagnetic"}, "notes_on_the_results": {"notes": ["In r²SCAN the crystal has no gap, so any laser would be in resonance.", "A separate calculation of its harmonic spectrum, by frozen waves, found no imaginary mode at its own wavevectors."]}, "run_times": {"this_property": ["r²SCAN finite-difference Γ-point phonons with their ground state (16 atoms, 216 k-points, spin-polarised): 35 min on 16 vCPUs (Intel Xeon)."]}}